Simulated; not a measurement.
{"formula": "Ba5In2Bi", "space_group": "I4/mcm", "property": "surface energy and work function", "of": {"face": "(0 0 1)", "termination": "half a plane of Bi, with 2 Ba at 1.73 Å beneath it as cut"}, "method": {"name": "r²SCAN on a slab", "program": "dft", "known_error": "In our r²SCAN tests on four faces of Fe and Ni, work functions were 0.25 to 1.0 eV too low, and Fe's mean surface energy matched measurement; other magnets' are untested."}, "notes": ["The slab was started in the crystal's magnetic order, and no other was tried at the face.", "The surface stress is rough: in our test on one face of a metal, it went from 0.8 to 1.9 N/m with the mesh and the thickness.", "The cut leaves half of one plane on each side, and a face that ends in a whole plane can have very different values.", "The cut breaks 11.6 Ba–Bi (3.84 to 4.12 Å) and 4.6 Ba–Ba (3.96 Å) bonds per nm², for the two new faces together.", "The slab is bare and stoichiometric. A learned potential (PET-OMat) chose its cut and starting positions, from which r²SCAN relaxed it. A reconstruction may have been missed, and no other thickness was tried.", "The values leave out spin–orbit coupling."], "caution": "Some of these results are doubtful; see the notes after them.", "values": {"surface_energy_J_per_m2": 0.36, "work_function_eV": 2.86, "tensile_surface_stress_averaged_over_directions_N_per_m": -0.2, "outer_atoms_move_out_from_slab_middle_A": {"Bi": -0.64}}, "structure": {"cell": {"a": 9.303, "c": 16.476}, "sites": [["Ba", "4c", 0, 0, 0], ["Ba", "16l", 0.1768, 0.6768, 0.1451], ["In", "8h", 0.3889, 0.8889, 0], ["Bi", "4a", 0, 0, 0.25]], "relaxed_in": "r²SCAN", "starting_structure": "a calculated one from the Alexandria database", "slab": {"atoms": 32, "thickness_A": 16.5, "surface_cell": {"a": 9.3, "b": 9.3, "gamma": 90.0}}}, "ground_state": {"method": "r²SCAN", "program": "dft", "energy_above_hull_meV_per_atom": 7, "magnetic_order": "ferromagnetic", "kind_of_order_is_decided_in_this_method": false}, "notes_on_the_results": {"notes": ["The atoms of so soft a crystal can stay where the learned potential left them, with forces under the limit, so the outer atoms' moves are unsure.", "Another cut of this face gives 0.4 J/m², as the mean of its two sides.", "The remaining notes are on the crystal's structure and ground state.", "The magnetic order is undecided, since the lowest states are too close to rank with confidence. DFT often gives a metal weak moments that the real one lacks, so this one's may not be real."]}, "run_times": {"this_property": ["The learned potential PET-OMat, first guess at the structure, which DFT may not use (16 atoms): 10 s on 4 vCPUs (AMD EPYC).", "The learned potential PET-OMat, screening and relaxations of candidate slabs, 3 runs (at most 96 atoms): from 60 s (1 face) to 6.5 min (14 faces) on 16 vCPUs (AMD EPYC), summing to 9.1 min.", "r²SCAN relaxation in a fixed cell, 6 runs (spin-polarised, cell with vacuum): from 1.8 min (32 atoms, 16 k-points, 5 steps) to 53 min (48 atoms, 12 k-points, 23 steps) on 16 vCPUs (Intel Xeon), summing to 1.7 h.", "r²SCAN single point, 10 runs (spin-polarised): from 1.9 min (32 atoms, 36 k-points, cell with vacuum) to 21 min (64 atoms, 24 k-points, cell with vacuum) on 16 vCPUs (Intel Xeon), summing to 90 min.", "Together these used 54 vCPU-hours.", "These runs were for 6 cuts of its faces together."]}}